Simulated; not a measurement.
{"title": "Selective deposition: Mo(CO)₆ [hexacarbonylmolybdenum] on a layer of the inhibitor SiMe₂(nBu)(NMe₂) [butyl(dimethylamino)dimethylsilane] on bare W(110)", "layer": {"each_molecule_binds_by": "SiMe₂(nBu)(NMe₂) → SiC₈H₂₀N* + ½ H₂", "molecules_in_the_full_cell": 3, "molecules_per_nm2": 2.0, "note": "The layer is taken as given here, whether or not it would form and last at a process's temperature."}, "notation": "A star marks what is bound to the surface, and an inhibitor's group is written as its formula in square brackets.", "series": [{"series": "Selective deposition: Mo(CO)₆ [hexacarbonylmolybdenum] on a layer of SiMe₂(nBu)(NMe₂) [butyl(dimethylamino)dimethylsilane] on each surface", "what_changes": "the surface"}, {"series": "Selective deposition: each precursor on a layer of SiMe₂(nBu)(NMe₂) [butyl(dimethylamino)dimethylsilane] on bare W(110)", "what_changes": "the precursor"}, {"series": "Selective deposition: Mo(CO)₆ [hexacarbonylmolybdenum] on a layer of each inhibitor on bare W(110)", "what_changes": "the inhibitor"}], "method": {"slab": "The slab was cut from the bulk crystal, with 4 atomic layers. The lowest 2 are held at the bulk's places. Its pattern was then repeated in a wider cell. Learned potentials proposed the layer's packing. For this record DFT relaxed all but the 42 held atoms of the slab's 174 (W₈₄Si₃C₂₄H₆₀N₃), in a periodic cell of 12.94 by 12.94 Å at 118° (1.48 nm²) that is 30 Å high. Those atoms and that height are the full layer's.", "dft": "Plane-wave PAW DFT, with a cutoff of 540 eV (around which the plane waves fade out), a 2×2 mesh of k-points shifted from Γ by 0.5 and 0.5 of a step, Gaussian smearing of 0.2 eV and a dipole correction. Each gas is one molecule in a box, at the same cutoff. Structures were converged on r²SCAN+rVV10's own forces, to 0.05 eV/Å, or at worst 0.1, unless a doubt says otherwise, by our optimiser, in which a learned potential only chooses the next point. Each energy is then a single point with a search for lower electronic states, magnetic ones included. The values in optB88-vdW and rev-vdW-DF2 are such single points on r²SCAN+rVV10's structures, and not those methods' own minima or saddles.", "search": "The structures were proposed by the potential PET-MAD (PET-MAD-S 1.6, learned from r²SCAN without spin), with D3(BJ) added. For binding, the whole precursor was dropped on the layer from up to 32 starts, and the lowest were briefly annealed with the layer. A reaction's own start counts as bound too, unless the potential's way in to it has a hump that would hinder it. A lower start behind such a hump is noted, or listed as a reaction if it binds by over 1.8 eV. Each search's energies count from the lowest, in DFT, of a few forms of the layer alone, among them any lower one that it had itself made. These reactions were searched, unless a note says otherwise: the sort that is fastest on the clean face and up to two others, at the roomiest places that the layer leaves, and the likeliest of a few sorts of attack on the inhibitor. For each, the precursor was lowered into the layer from up to 32 starts, held with its bonds half made, and annealed. The lowest structures were climbed to saddles, or scanned along those bonds. Where the top was low, the precursor was also drawn back out by stages, to look for a higher point on its way in. DFT then converged the best path's top and its products, but didn't follow the path between them. A saddle has a negative curvature in DFT along the reacting bonds, and may have soft unstable motions besides. Where none was reached, the top is a structure that springs held, without the springs' energy, which can lie above or below the true saddle. Where the way in has a top too, the values are for the one whose free energy at 500 K is estimated to be higher, and each rate takes whichever is higher by its own method and temperature. A second learned potential also annealed some of the best structures, and its structure is used where DFT found that clearly lower. A lower pose or path, or another reaction altogether, may exist.", "states": "All of these are r²SCAN+rVV10's, unless a key names another method. An atom's number is its place in the cell, and a bonded neighbour is any atom within about 1.3 times the sum of the covalent radii, which at a saddle can be a mere contact. Energies count from the surface before the step, with any arriving gas far away. The dipole is the whole cell's, and is positive where its positive end is on top. The room above a site is the mean distance to the inhibitors' nearest heavy atom from points 1.5, 3 and 4.5 Å above it, each counted up to 6 Å. Positions are those of the precursor and the atoms that hold it, with the vacuum along +z.", "rates": "Rates are by transition-state theory, from each named method's energies on r²SCAN+rVV10's structures, with a value for each temperature. The spread is the range of the methods' logarithms. rev-vdW-DF2 and optB88-vdW are close kin, so their agreement shows little. Gases are ideal, with their translation, rigid rotation, symmetry number and spin. Estimated vibrations come from a rule of ours, which turns a gas's rigid motions into soft vibrations and is fitted to calculated ones, so their prefactors are only typical ones. On 919 calculated states, most of them outside that fit, it misses the free energy's thermal part by 12% on average (about 13-fold in a rate at 280 °C), and by far more with bulky ligands, so it's shifted to match a like calculated state where there is one. For a bulky precursor that is bonded or reacting on an insulator's layer, that shift instead comes from fits of ours to how tightly its structure is held, made on about 4,000 calculated states. With each face left out in turn, they miss those states' thermal part by 5% on average (about threefold in a rate at 250 °C). They're less sure in the most crowded states, and at a top that is no saddle. On a conductor's layer the same fits are used, and are less sure, since they were made on insulators. They're corrected there by half of their mean miss on the clean face, for that precursor or else for others. Every site is taken to cover 0.2 nm², to match the calculated one, to ignore its neighbours and to trap each molecule that strikes it while it's empty. Desorption follows from that by detailed balance. “At once” marks a constant over kT/h, about 10¹³ s⁻¹, where this theory fails and no spread is given. A reaction's rate is how fast an unreacted site is converted for good, if that were its only reaction. A product can fall back until its by-product leaves, or until a further step uses it up, which is assumed to take a second. Only the time that a site spends unreacted is counted, so a rate can exceed that step's. A reaction with no barrier, whose product lies below the bound molecule, is taken straight from the gas, with no wait as that molecule, so its rate is an upper limit. The rate includes the wait for a molecule, so it can't exceed the collisions, and methods that all reach that limit may still differ on the barrier. Tunnelling, other conformers and a weakly bound molecule's free gliding are left out, so the spread isn't the whole error. These are single steps on an ideal face, and not rates of growth."}, "known_errors": ["This method's transition states missed our check against measurements: r²SCAN+rVV10 put 18 of 19, mostly of small molecules on silicon and metals, lower against the gas than experiments do, and was off by 0.38 eV on average (76% of their mean size, or 3.7 decades in a rate at 250 °C), and rev-vdW-DF2 by 0.30 eV (59%). A second check judged r²SCAN+rVV10's mean errors by pass marks that we fixed beforehand. Its measurements are mostly of small molecules, and its desorptions mostly of weakly bound ones, near 200 K. The 55 free-energy barriers to desorption from metals were 22% off, mostly too high, which passes, but is no better than guessing one value for all (rev-vdW-DF2 was 30% off, mostly too low, and misses). Without Au and Ag r²SCAN+rVV10's error is 32%, which would miss. The 31 on bare oxides and graphite were 18% off, which passes (rev-vdW-DF2 was 29% off, and misses). The 20 prefactors of desorption were 1.5 decades off, mostly too high, which only just passes, but is no better than guessing one value for all. The 16 free-energy barriers to a first reaction on metals were 26% off, mostly too low, which misses (rev-vdW-DF2 was 26% off, mostly too low, and misses). The 14 free-energy barriers to a layer's decomposition on metals were 51% off, mostly too high, which misses, and is no better than guessing one value for all (rev-vdW-DF2 was 50% off, and misses). The worst was four times too high, in a perfect layer that left its fragments no free site, and 3 more layers gave no value. The 10 chances that a precursor reacts at a collision were 4.2 decades off, too high in 8, which misses, and is no better than guessing one value for all (rev-vdW-DF2 was 4.0 decades off, too high in 8, and misses). About half of those references are our estimates from the dose that saturates a face, whereas the calculation is for its best site. The 12 chances that H₂ or CH₄ reacts at a collision with a metal were 1.6 decades off, too high in 12, which passes (rev-vdW-DF2 was 1.0 decades off, too high in 10, and passes). The 43 full layers' densities were 27% off, which misses. On metals the outcome was right for 42 of 43 molecules that react on heating, and 18 of 27 that leave whole, which misses. Another 5 of its slowest cases hadn't ended. No rate was checked for a precursor of Mo, Ru or Hf, on a native oxide, or for any precursor on a layer.", "The layer is one packing in a small periodic cell, on an ideal slab, and a missing molecule repeats in every cell. A real layer has a range of gaps, and boundaries and dirt, and can spread aside to make room. A co-reactant can also change it, as by hydrolysing a silane's remaining ligands. So these numbers don't say whether a real film grows. No barrier in a layer has been checked against a measurement.", "Forty cases on layers were searched again, from another seed and with twice the effort. In r²SCAN+rVV10, 76 bound states moved by 0.06 eV on average (5% of the binding), and three were lower by 0.2 to 0.9 eV. 126 reactions' tops moved by 0.15 eV (13% of their mean distance from the gas's level): 12 were lower by 0.2 to 1.3 eV, and 14 higher by 0.2 to 1.0. So the fastest rate at 250 °C moved over a hundredfold on 17 of 75 faces. Both searches share their potentials and their rules for sites, and can miss the same path.", "Outside the rates, energies are electronic ones, extrapolated to no smearing, with no zero-point, thermal or entropy terms and no spin–orbit coupling. They hold for this slab and coverage, and the slab's size wasn't varied for this case.", "These are calculated steps on ideal slabs, and no forecast of whether or where a film grows, even where the methods agree. A rule that we built on such steps called 22 of 50 published cases of selective deposition rightly (44%), where always saying “no selectivity” gets 25."], "on_the_full_layer": {"the_layer_alone": {"room_above_the_roomiest_site_Å": 2.6, "work_function_eV": 2.85, "dipole_e_Å": 1.8}, "binding": {"value": {"quantity": "adsorption energy of the whole precursor, which is negative where it binds", "eV": {"r²SCAN+rVV10": -0.57, "optB88-vdW": -0.73, "rev-vdW-DF2": -0.48}, "agreement": "The slab's 3 methods with dispersion agree on the sign, and span 0.25 eV, or 44% of r²SCAN+rVV10's value."}, "held_by": "no bond or hydrogen bond, going by distances", "shortest_distances_Å": {"its O to an inhibitor's H": 2.52}, "height_of_its_Mo_above_the_undisturbed_layer's_highest_heavy_atom_Å": 0.1, "bader_charge_of_the_bound_molecule_e": -0.09, "notes_on_the_results": {"doubts": ["The whole precursor binds more strongly once it has entered between the inhibitors, which is listed as a reaction."]}}, "reactions": [{"sort": "scission of its Mo–CO bond", "equation": "Mo(CO)₆ → Mo(CO)₅* + CO*", "outcome": "Its products didn't keep their bonds as DFT relaxed them."}, {"sort": "the whole precursor's entry between the inhibitors, to bind there", "equation": "Mo(CO)₆ → Mo(CO)₆*, between the inhibitors"}], "not_searched": ["No attack on the inhibitor was searched, since none of the usual sorts suits it and this precursor."], "rates": {"celsius": [150, 250, 350], "gas_pressure_Pa": 10, "log10_collisions_with_a_site_per_second": [4.2, 4.2, 4.1], "the_whole_molecule": {"vibrations": "estimated", "entropy_of_adsorption_J_per_mol_K_at_250_C_and_1_bar": -162, "desorption": {"log10_prefactor_per_second_at_250_C": 16.4, "arrhenius_activation_energy_eV_at_250_C": {"r²SCAN+rVV10": 0.46, "rev-vdW-DF2": 0.37, "optB88-vdW": 0.61}, "log10_rate_constant_per_second": {"r²SCAN+rVV10": [10.9, 12.0, 12.7], "rev-vdW-DF2": [12.0, 12.9, "at once"], "optB88-vdW": [9.1, 10.5, 11.4], "spread": [2.9, 2.4, null]}}, "log10_share_of_sites_taken_if_it_did_not_react": {"r²SCAN+rVV10": [-6.7, -7.9, -8.6], "rev-vdW-DF2": [-7.8, -8.7, -9.3], "optB88-vdW": [-4.9, -6.3, -7.3], "spread": [2.9, 2.4, 2.0]}}, "reactions": [{"equation": "Mo(CO)₆ → Mo(CO)₆*, between the inhibitors"}]}}, "on_the_layer_with_one_molecule_missing": {"the_layer_alone": {"room_above_the_roomiest_site_Å": 3.2, "work_function_eV": 3.24, "dipole_e_Å": 1.48}, "binding": {"doubts": ["Some of these results are doubtful; see the notes after them."], "value": {"quantity": "adsorption energy of the whole precursor, which is negative where it binds", "eV": {"r²SCAN+rVV10": -0.6, "optB88-vdW": -0.75, "rev-vdW-DF2": -0.49}, "agreement": "The slab's 3 methods with dispersion agree on the sign, and span 0.26 eV, or 43% of r²SCAN+rVV10's value."}, "held_by": "no bond or hydrogen bond, going by distances", "shortest_distances_Å": {"its O to the face's W": 3.64}, "height_of_its_Mo_above_the_undisturbed_layer's_highest_heavy_atom_Å": 1.4, "bader_charge_of_the_bound_molecule_e": -0.05, "notes": ["optB88-vdW's values are less sure, since the program warned of the bound precursor (density in vacuum).", "rev-vdW-DF2's values are less sure, since the program warned of the bound precursor (density in vacuum)."], "notes_on_the_results": {"doubts": ["The program warned of the electronic state or energy of the bound precursor (density in vacuum)."]}}, "reactions": [{"sort": "scission of its Mo–CO bond", "equation": "Mo(CO)₆ → Mo(CO)₅* + CO*"}, {"sort": "the reaction of a pose as DFT relaxed it", "equation": "Mo(CO)₆ → its products* (Mo–C parted)", "outcome": "A pose that the learned potential had reached from the gas, with springs keeping the precursor whole, reacted as DFT relaxed it. No barrier before that pose was searched for.", "values": [{"quantity": "reaction energy with all the products on the surface, from the layer and the gas apart", "eV": {"r²SCAN+rVV10": -5.74, "optB88-vdW": -4.7, "rev-vdW-DF2": -4.92}, "agreement": "The slab's 3 methods with dispersion agree on the sign, and span 1.04 eV, or 18% of r²SCAN+rVV10's value."}], "states": [{"state": "the products on the surface", "energy_eV": -5.74, "height_of_its_Mo_above_the_undisturbed_layer's_highest_heavy_atom_Å": -2.9, "bonded_neighbours_Å": {"Mo145": "C148 1.99, C156 2.01, C152 2.02, C150 2.25, C154 2.30, W65 2.77, W69 2.82, W70 2.91, W64 3.29"}, "bader_charges_e": {"Mo145": 1.15}, "work_function_eV": 3.98, "dipole_e_Å": 0.87}]}], "not_searched": ["No further reaction was searched, since in the learned potential the precursor reacts freely with the face itself."], "rates": {"celsius": [150, 250, 350], "gas_pressure_Pa": 10, "log10_collisions_with_a_site_per_second": [4.2, 4.2, 4.1], "the_whole_molecule": {"vibrations": "estimated", "entropy_of_adsorption_J_per_mol_K_at_250_C_and_1_bar": -162, "desorption": {"log10_prefactor_per_second_at_250_C": 16.4, "arrhenius_activation_energy_eV_at_250_C": {"r²SCAN+rVV10": 0.49, "rev-vdW-DF2": 0.38, "optB88-vdW": 0.64}, "log10_rate_constant_per_second": {"r²SCAN+rVV10": [10.6, 11.7, 12.5], "rev-vdW-DF2": [11.9, 12.8, "at once"], "optB88-vdW": [8.8, 10.3, 11.3], "spread": [3.1, 2.5, null]}}, "log10_share_of_sites_taken_if_it_did_not_react": {"r²SCAN+rVV10": [-6.4, -7.6, -8.4], "rev-vdW-DF2": [-7.7, -8.6, -9.2], "optB88-vdW": [-4.6, -6.1, -7.2], "spread": [3.1, 2.5, 2.0]}}, "reactions": [{"equation": "Mo(CO)₆ → Mo(CO)₅* + CO*"}, {"equation": "Mo(CO)₆ → its products* (Mo–C parted)", "note": "No barrier was found on the path to its product, so its rate is an upper limit.", "vibrations": "estimated", "log10_rate_per_site_per_second_if_it_were_the_only_reaction": {"r²SCAN+rVV10": [4.2, 4.2, 4.1], "rev-vdW-DF2": [4.2, 4.2, 4.1], "optB88-vdW": [4.2, 4.2, 4.1], "spread": [0.0, 0.0, 0.0]}}]}}, "run_times": ["annealing of the layer with the learned potential PET-MAD and D3(BJ), 2 runs (144 to 174 atoms): 486 to 1,138 s each on 16 vCPUs (AMD EPYC).", "search for the precursor's poses on the layer with the learned potential PET-MAD and D3(BJ), 2 runs (157 to 187 atoms): 876 to 1,211 s each on 16 vCPUs (AMD EPYC).", "search for the precursor's reaction in the layer with the learned potential PET-MAD and D3(BJ), 2 runs (157 to 187 atoms): 3,717 to 4,823 s each on 16 vCPUs (AMD EPYC).", "r²SCAN+rVV10 relaxation of a molecule in the DFT code, with the learned potential PET-MAD choosing the steps (13 atoms): 85 s on 8 vCPUs (AMD EPYC).", "r²SCAN+rVV10 single point of a molecule in the DFT code, with a search for lower electronic states (13 atoms): 46 s on 8 vCPUs (AMD EPYC).", "r²SCAN+rVV10 relaxation, with the learned potential PET-MAD choosing the steps, 15 runs (144 to 187 atoms): 96 to 1,442 s each on 16 vCPUs (AMD EPYC, Intel Xeon).", "anneals by molecular dynamics, and relaxations with a learned potential, and not DFT, 3 runs (157 to 187 atoms): 102 to 138 s each on one shared H100.", "r²SCAN+rVV10 single point, with a search for lower electronic states, 9 runs (144 to 187 atoms): 1,169 to 4,396 s each on 16 vCPUs (AMD EPYC, Intel Xeon).", "r²SCAN+rVV10 held relaxation, with the learned potential PET-MAD choosing the steps (187 atoms): 1,238 s on 16 vCPUs (Intel Xeon).", "rev-vdW-DF2 single point, with a search for lower electronic states, 9 runs (144 to 187 atoms): 769 to 2,812 s each on 16 vCPUs (AMD EPYC, Intel Xeon).", "optB88-vdW single point, with a search for lower electronic states, 9 runs (144 to 187 atoms): 557 to 2,584 s each on 16 vCPUs (AMD EPYC, Intel Xeon).", "rev-vdW-DF2 single point of a molecule in the DFT code, with a search for lower electronic states (13 atoms): 25 s on 8 vCPUs (AMD EPYC).", "optB88-vdW single point of a molecule in the DFT code, with a search for lower electronic states (13 atoms): 25 s on 8 vCPUs (AMD EPYC).", "r²SCAN+rVV10 search for a saddle in the DFT code, with the learned potential PET-MAD choosing the steps, 2 runs (157 atoms): 1,261 to 2,192 s each on 16 vCPUs (AMD EPYC, Intel Xeon)."]}